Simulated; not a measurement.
{"series": "Ir through monolayer 1H-MoS₂ with no defect, under biaxial tension", "what_changes": "the strain", "about": "These values are gathered from the members' own records, and the series may have further members that aren't given here. A pair of members is compared in the methods that have both. The methods disagree on it if two put it in opposite orders, each by more than any stated margin, and it's otherwise too close to tell if one is within that margin. Signs are counted likewise. A percentage is null where the mean size is within the margin. Agreement between methods doesn't show that they're right.", "quantities": [{"quantity": "the barrier for one neutral atom to pass through, from where it lands on the upper face (0 where it falls into the opening; a low one can hide a deep trap, as it leaves out the energy to get away), in eV", "methods_and_checks": ["Plane-wave PAW DFT in our DFT code, on a neutral, free-standing sheet. r²SCAN+rVV10 (in TaS₂ and NbS₂, rev-vdW-DF2) relaxed the minima and paths, which the learned potential PET-MAD-S 1.6 proposed, and the other functionals are single points at its structures. The barriers are unchecked, as we found no measured one for a metal's passage through a known opening. Against related measurements, mostly on supported sheets or bulk crystals, r²SCAN+rVV10 missed two of our marks. Taking a top under the free atom's energy plus 0.3 eV as passable, it gave 4 of 5 reported outcomes (3 of them inferred with DFT's help), but not the only one that was blocked, Au at bilayer silica. For K on graphene it gave a binding 46% (0.46 eV) stronger, and a height just over 7% lower, than those on graphite, against marks of 25% and 7%. It met our marks on 6 bond lengths in graphene's holes (1.2% off on average; 4 are EXAFS fits of N-doped carbon powders) and on adatoms' sites and magnetism (5 of 6 right, but not Co's site). The search can miss a lower path or minimum. A second one, with other random starts and twice the effort, moved 5 of 58 random cases' barriers by over 0.1 eV: one down by 0.4 eV (53%), and four up by 8 to 14%. Another learned potential led DFT to a barrier over 0.1 eV lower in 2 of 27 (by 4 to 5%), and to such a deeper minimum in 1 of 28 (by 7% of its binding). Cells about twice as large moved 10 barriers by 0.05 eV on average (1.5% of their mean, but 45% of the smallest), and their binding energies by up to 7%, though the cases that depend most on the k-mesh weren't among them. In 4 cases VASP, on the same structures, differed by up to 0.02 eV in the barrier (at most 8%) and up to 0.13 eV in the binding energy (29% of that one)."], "members": [{"member": "0%", "r²SCAN+rVV10": 3.2, "HSE06+rVV10": 2.74, "rev-vdW-DF2": 3.19, "RPBE": 3.58}, {"member": "2%", "r²SCAN+rVV10": 2.01, "HSE06+rVV10": 1.63, "rev-vdW-DF2": 2.02, "RPBE": 2.35}, {"member": "4%", "note": "A trap lies on the path, out of which the atom has to climb about 1.3 eV in r²SCAN+rVV10, more than the barrier from above.", "r²SCAN+rVV10": 0.92, "HSE06+rVV10": 0.76, "rev-vdW-DF2": 1.0, "RPBE": 1.2}, {"member": "6%", "note": "A trap lies on the path, out of which the atom has to climb about 1.5 eV in r²SCAN+rVV10, more than the barrier from above.", "r²SCAN+rVV10": 1.02, "HSE06+rVV10": 0.58, "rev-vdW-DF2": 1.09, "RPBE": 1.18}], "agreement": {"margin": 0.1, "all methods": {"on_each_member's_sign": {"agree": 4, "disagree": 0}, "on_each_pair's_order": {"agree": 5, "disagree": 0, "too_close_to_tell": 1}}, "HSE06+rVV10 against r²SCAN+rVV10": {"on_each_member's_sign": {"agree": 4, "disagree": 0}, "on_each_pair's_order": {"agree": 5, "disagree": 0, "too_close_to_tell": 1}, "mean_difference": -0.36, "mean_absolute_difference_as_percent_of_the_mean_size": 20.1, "mean_absolute_difference_in_changes_between_members_as_percent_of_their_mean_size": 12.3}, "rev-vdW-DF2 against r²SCAN+rVV10": {"on_each_member's_sign": {"agree": 4, "disagree": 0}, "on_each_pair's_order": {"agree": 5, "disagree": 0, "too_close_to_tell": 1}, "mean_difference": 0.0375, "mean_absolute_difference_as_percent_of_the_mean_size": 2.4, "mean_absolute_difference_in_changes_between_members_as_percent_of_their_mean_size": 4.2}, "RPBE against r²SCAN+rVV10": {"on_each_member's_sign": {"agree": 4, "disagree": 0}, "on_each_pair's_order": {"agree": 5, "disagree": 0, "too_close_to_tell": 1}, "mean_difference": 0.29, "mean_absolute_difference_as_percent_of_the_mean_size": 16.2, "mean_absolute_difference_in_changes_between_members_as_percent_of_their_mean_size": 9.2}}}, {"quantity": "the atom's binding energy in the deepest minimum that was found at the opening with the sheet's atoms in their places, from the free atom (positive where it binds), in eV", "methods_and_checks": ["Plane-wave PAW DFT in our DFT code, on a neutral, free-standing sheet. r²SCAN+rVV10 (in TaS₂ and NbS₂, rev-vdW-DF2) relaxed the minima and paths, which the learned potential PET-MAD-S 1.6 proposed, and the other functionals are single points at its structures. The barriers are unchecked, as we found no measured one for a metal's passage through a known opening. Against related measurements, mostly on supported sheets or bulk crystals, r²SCAN+rVV10 missed two of our marks. Taking a top under the free atom's energy plus 0.3 eV as passable, it gave 4 of 5 reported outcomes (3 of them inferred with DFT's help), but not the only one that was blocked, Au at bilayer silica. For K on graphene it gave a binding 46% (0.46 eV) stronger, and a height just over 7% lower, than those on graphite, against marks of 25% and 7%. It met our marks on 6 bond lengths in graphene's holes (1.2% off on average; 4 are EXAFS fits of N-doped carbon powders) and on adatoms' sites and magnetism (5 of 6 right, but not Co's site). The search can miss a lower path or minimum. A second one, with other random starts and twice the effort, moved 5 of 58 random cases' barriers by over 0.1 eV: one down by 0.4 eV (53%), and four up by 8 to 14%. Another learned potential led DFT to a barrier over 0.1 eV lower in 2 of 27 (by 4 to 5%), and to such a deeper minimum in 1 of 28 (by 7% of its binding). Cells about twice as large moved 10 barriers by 0.05 eV on average (1.5% of their mean, but 45% of the smallest), and their binding energies by up to 7%, though the cases that depend most on the k-mesh weren't among them. In 4 cases VASP, on the same structures, differed by up to 0.02 eV in the barrier (at most 8%) and up to 0.13 eV in the binding energy (29% of that one)."], "members": [{"member": "0%", "r²SCAN+rVV10": 3.2, "HSE06+rVV10": 3.03, "rev-vdW-DF2": 3.45, "RPBE": 2.45}, {"member": "2%", "r²SCAN+rVV10": 3.32, "HSE06+rVV10": 3.15, "rev-vdW-DF2": 3.56, "RPBE": 2.56}, {"member": "4%", "r²SCAN+rVV10": 3.89, "HSE06+rVV10": 3.86, "rev-vdW-DF2": 4.06, "RPBE": 2.82}, {"member": "6%", "note": "In its deepest minimum the guest has opened a bond of the sheet, and pushed one Mo 1.6 Å from its site. That minimum still counts, as each atom keeps at least half of its bonds.", "r²SCAN+rVV10": 5.11, "HSE06+rVV10": 5.74, "rev-vdW-DF2": 5.08, "RPBE": 3.7}], "agreement": {"margin": 0.1, "all methods": {"on_each_member's_sign": {"agree": 4, "disagree": 0}, "on_each_pair's_order": {"agree": 6, "disagree": 0}}, "HSE06+rVV10 against r²SCAN+rVV10": {"on_each_member's_sign": {"agree": 4, "disagree": 0}, "on_each_pair's_order": {"agree": 6, "disagree": 0}, "mean_difference": 0.065, "mean_absolute_difference_as_percent_of_the_mean_size": 6.4, "mean_absolute_difference_in_changes_between_members_as_percent_of_their_mean_size": 40.3}, "rev-vdW-DF2 against r²SCAN+rVV10": {"on_each_member's_sign": {"agree": 4, "disagree": 0}, "on_each_pair's_order": {"agree": 6, "disagree": 0}, "mean_difference": 0.157, "mean_absolute_difference_as_percent_of_the_mean_size": 4.4, "mean_absolute_difference_in_changes_between_members_as_percent_of_their_mean_size": 14.4}, "RPBE against r²SCAN+rVV10": {"on_each_member's_sign": {"agree": 4, "disagree": 0}, "on_each_pair's_order": {"agree": 6, "disagree": 0}, "mean_difference": -0.998, "mean_absolute_difference_as_percent_of_the_mean_size": 25.7, "mean_absolute_difference_in_changes_between_members_as_percent_of_their_mean_size": 36.3}}}]}